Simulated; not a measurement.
{"formula": "Ba2ScSbO6", "space_group": "Fm-3m", "property": "point defect", "of": {"defect": "Sc vacancy"}, "method": {"name": "HSE06 supercell at one k-point, with the atoms held where r²SCAN left them after a search in PBEsol, and corrected for its size", "program": "VASP 6.6.1, with our DFT code for the band gap and the permittivities, and pydefect 0.10.1 for the correction", "known_error": "This sort of defect wasn't checked systematically, but donors' levels deeper than 0.1 eV were 0.3 eV from measured ones on average, and anion vacancies' 0.5 eV; it binds localised holes less deeply than our study in r²SCAN, by up to 2 eV in the widest gaps."}, "notes": ["VASP then ran HSE06 on seven of the defect's structures and on the perfect cell, with the atoms held. Those are the states that were stable in r²SCAN or might become so, and the hybrid hasn't tested any other charge. The valence-band top is the perfect cell's highest level, moved by r²SCAN's step from its k-point to the true top, and the gap of 5.3 eV is HSE06's by our DFT code. These values leave out spin–orbit coupling, which hardly changes the ground state's gap.", "At a charge of −1 or above, the vacancy's holes can bond the anions around it in many ways. So further starting structures brought those anions together, or moved one towards the empty site. The most promising new structures, if any, were also relaxed in r²SCAN, and count where it finds them clearly lower. A still lower one isn't ruled out.", "Each charge's spin was chosen at a k-point that splits degenerate levels, and in PBEsol unless another came close there, so a higher one may be the true one. Only the nearest neighbours are listed, so longer bonds may be left out.", "The remaining notes are on the crystal's structure and ground state.", "The gap in r²SCAN is typically 20 to 30% too narrow, by our tests."], "caution": "Some of these results are doubtful; see the notes after them.", "values": {"host_band_gap_eV": 5.34, "stable_charges": [3, 2, 1, 0, -3], "further_charges_may_be_stable": true, "transition_levels": [{"charges": "+3/+2", "above_valence_band_eV": 0.35, "below_conduction_band_eV": 4.99}, {"charges": "+2/+1", "above_valence_band_eV": 1.03, "below_conduction_band_eV": 4.31}, {"charges": "+1/0", "above_valence_band_eV": 1.08, "below_conduction_band_eV": 4.26}, {"charges": "0/-3", "above_valence_band_eV": 1.14, "below_conduction_band_eV": 4.21}]}, "structure": {"cell": {"a": 8.221}, "sites": [["Ba", "8c", 0.25, 0.25, 0.25], ["Sc", "4a", 0, 0, 0], ["Sb", "4b", 0.5, 0.5, 0.5], ["O", "24e", 0.257, 0, 0]], "relaxed_in": "r²SCAN", "starting_structure": "a calculated one from the Materials Cloud three-dimensional crystals database, as copied in the data set Massive Atomic Diversity"}, "ground_state": {"method": "r²SCAN", "program": "our DFT code", "energy_above_hull_meV_per_atom": 0, "magnetic_order": "none"}, "notes_on_the_results": {"notes": ["Charges from +3 to −3 were calculated, in a supercell of 60 atoms whose images lie 10.1 Å apart. There, at one mean-value k-point, away from Γ, VASP relaxed 34 defect structures with PBEsol, and then, with r²SCAN, the best at each charge that the defect held. A relaxation stops, often at its first step in the second functional, once it is predicted to gain under 4 meV more in the first or 8 meV in the second, and that gain is counted. One that runs out of steps may have up to 50 meV left. The size correction (after Kumagai and Oba) uses a static permittivity of 20.", "As the Fermi level rises through the gap, the defect's charge goes from +3 to +2, then +1, then 0, then −3. (+3/+2) lies 0.35 eV above the valence-band top and 4.99 eV below the conduction-band bottom. (+2/+1) lies 1.03 eV above the valence-band top and 4.31 eV below the conduction-band bottom. (+1/0) lies 1.08 eV above the valence-band top and 4.26 eV below the conduction-band bottom. (0/−3) lies 1.14 eV above the valence-band top and 4.21 eV below the conduction-band bottom. It takes more than one electron at once (negative U), and there the charge −1 lies 0.78 eV higher and −2 lies 0.17 eV higher.", "Counting from the valence-band top, the study from r²SCAN's energies, in the same gap, has (+3/+2) at 0.23 eV; (+2/+1) at 0.88 eV; (+1/−2) at 1.08 eV; (−2/−3) at 1.23 eV. That study's energy at a charge of −2 isn't plain r²SCAN's, whose self-interaction tends to spread a carrier. The trapped hole's energy is taken from its orbital, as calculated in the same structure without that carrier.", "At a charge of −3, its 6 nearest O (at first 2.11 Å away) move about 0.15 Å outwards. At a charge of 0, with one unpaired electron and 88% of the atoms' spin on two O, one O atom nearby moves 1.7 Å, and then has 1 O at 1.36 Å. At a charge of +1, with two unpaired electrons and 87% of the atoms' spin on two O, one O atom nearby moves 1.0 Å towards the site, and then has 1 O at 1.25 Å, while one other O atom moves 0.9 Å towards the site. At a charge of +2, with one unpaired electron and 90% of the atoms' spin on three O, one O atom nearby moves 1.7 Å towards the site, and then has 2 O at 1.36 Å. At a charge of +3, one O atom nearby moves 3.0 Å, into the empty site, and then has 2 O at 1.42 to 1.57 Å, while one other O atom moves 2.6 Å, and 4 atoms have between them formed 3 O–O bonds of 1.40 to 1.57 Å.", "At a charge of +1, HSE06 leaves a force of 2.5 eV/Å, net of any in the perfect cell, on an atom, so that state might gain up to some tenths of an eV by relaxing. With self-interaction taken out, the study in r²SCAN traps a hole 1.23 eV from the valence-band top, at a charge of −2. Methods can differ by half an eV or more on such a carrier, even on one structure.", "The study in r²SCAN has these doubts, which the hybrid hasn't tested. With the Fermi level at the valence-band top, Sb on Sc's site and a distant vacancy of Sb together cost 1.5 eV less, so there this vacancy may turn into such a pair.", "The charge +1 is stable by only 0.03 eV, which is within this method's error, so it may not be stable at all. In the study in r²SCAN, the last hole at a charge of +3 is bound hardly more deeply, if at all, than one that traps itself in the perfect crystal, which gains 0.27 eV with its self-interaction avoided. So it may belong or pass to the host, and that charge may not be stable. HSE06 often makes so wide a gap too narrow, by a few tenths of an eV or, in the widest, by over 2 eV, so levels may lie further from one edge or both than is given, and one just inside the true gap may be missed."]}, "run_times": {"this_property": ["Our DFT code, HSE06 single point (10 atoms, 4×4×4 k-mesh): 12 s on 16 vCPUs (Intel Xeon).", "Our DFT code, r²SCAN single point with band energies (10 atoms, 5×5×5 k-mesh, bands at 4 k-points): 8 s on 4 vCPUs (Intel Xeon).", "Our DFT code, r²SCAN DFPT Γ-point phonons, permittivity and Born charges with their ground state (10 atoms, 4×4×4 k-mesh, further k-points of its own for the field's response): 37 s on 4 vCPUs (AMD EPYC).", "pydefect, finite-size charge corrections, 51 runs: 1 to 3 s each on 4 vCPUs, summing to 1.8 min.", "Its runs, timed or not, include those on the perfect crystal, and the semilocal search for the defect's structures."]}}